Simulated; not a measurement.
{"formula": "ZnGa2TeSe3", "space_group": "P1", "property": "phonon spectrum", "method": {"name": "harmonic phonons by finite displacements in r²SCAN+rVV10", "program": "The DFT code for the forces and phonopy 4.13 for the dynamical matrices, with our own scripts for the force constants, their interpolation and the sums", "known_error": "In our tests of r²SCAN on insulators without moments, the highest optical frequency at Γ, without any longitudinal shift, was typically 1.3% from the measured one (91 crystals) and the entropy at 298 K 1.2% (62), with nine in ten within about 6 and 4%, but one soft polar mode was 30% too low. Those tests had phonopy's usual interpolation, and not this one, which hasn't been tested against measurement. It's least sure for the softest sound waves, which it can make too stiff or too soft, and so for the displacements, above all in layers, chains or molecules."}, "notes": ["The force constants are from frozen waves at 8 distinct wavevectors, on a superlattice that is at least 11 Å across.", "The LO–TO splitting is from Born charges and ε∞ found by perturbation theory with r²SCAN.", "The optical frequencies at Γ are without the shift of the longitudinal modes.", "The sums over the modes are given whether or not the crystal survives to each temperature, and leave out anharmonicity and thermal expansion.", "An instability between the calculated wavevectors could be missed, as could a weak one to a uniform strain.", "The Debye temperature is that of a Debye spectrum with the same mean frequency, and can lie far from the usual one, which rests on the sound waves.", "Wavevectors q are in the reciprocal axes of the conventional cell.", "The values leave out spin–orbit coupling.", "The remaining notes are on the crystal's structure and ground state.", "The gap in r²SCAN+rVV10 is typically 20 to 30% too narrow, by our tests.", "With spin–orbit coupling a gap in r²SCAN+rVV10 is usually too narrow, so it needn't be nearer the real one than the gap without."], "values": {"has_imaginary_modes": false, "highest_frequency_cm-1": 268, "optical_frequencies_at_gamma_cm-1": [73, 78, 88, 94, 102, 119, 136, 168, 185, 187, 194, 212, 215, 224, 231, 240, 242, 248], "highest_longitudinal_frequency_at_gamma_cm-1": 268, "frequencies_at_zone_boundary_cm-1": {"q = (1/2, 1/2, 0)": [43, 50, 60, 63, 65, 72, 89, 95, 127, 152, 171, 179, 186, 197, 211, 217, 228, 238, 240, 247, 254], "q = (0, 1/2, 1/2)": [44, 59, 70, 75, 82, 86, 93, 101, 111, 139, 153, 171, 189, 201, 205, 213, 228, 237, 246, 250, 259], "q = (1/2, 1/2, 1/2)": [44, 52, 53, 60, 62, 78, 86, 104, 120, 155, 172, 178, 188, 193, 211, 215, 232, 234, 240, 249, 256], "q = (1/2, 0, 1/2)": [46, 60, 70, 78, 79, 85, 88, 104, 112, 141, 150, 172, 189, 202, 206, 213, 228, 238, 245, 249, 260], "q = (1/2, 0, 0)": [48, 64, 66, 76, 79, 86, 90, 98, 114, 139, 152, 175, 189, 199, 206, 213, 231, 240, 245, 249, 256], "q = (0, 1/2, 0)": [49, 64, 65, 77, 78, 85, 91, 97, 116, 139, 150, 177, 186, 200, 208, 215, 233, 238, 240, 246, 260], "q = (0, 0, 1/2)": [59, 60, 62, 66, 72, 77, 88, 89, 101, 134, 170, 177, 190, 194, 211, 216, 230, 237, 253, 255, 263]}, "dispersion_cm-1": {"(ζ, 0, 0)": {"ζ = 0": [0, 0, 0, 73, 78, 87, 94, 102, 120, 136, 169, 185, 190, 195, 213, 217, 224, 238, 242, 245, 263], "ζ = 1/8*": [17, 22, 29, 75, 80, 84, 94, 100, 119, 137, 168, 183, 190, 196, 212, 216, 225, 239, 242, 245, 262], "ζ = 1/4*": [33, 42, 54, 75, 78, 85, 92, 98, 117, 137, 164, 179, 190, 197, 209, 214, 228, 240, 243, 247, 260], "ζ = 3/8*": [44, 56, 68, 72, 79, 87, 90, 97, 115, 137, 157, 176, 190, 198, 207, 213, 230, 240, 244, 248, 257], "ζ = 1/2": [48, 64, 66, 76, 79, 86, 90, 98, 114, 139, 152, 175, 189, 199, 206, 213, 231, 240, 245, 249, 256]}, "(0, ζ, 0)": {"ζ = 0": [0, 0, 0, 73, 79, 88, 94, 102, 120, 136, 169, 185, 187, 197, 213, 217, 230, 235, 241, 248, 260], "ζ = 1/8*": [17, 22, 28, 74, 79, 86, 93, 100, 119, 137, 167, 184, 186, 198, 212, 217, 231, 235, 242, 247, 259], "ζ = 1/4*": [33, 42, 53, 72, 80, 86, 90, 98, 118, 137, 162, 181, 186, 202, 208, 215, 233, 235, 244, 245, 259], "ζ = 3/8*": [44, 57, 66, 72, 79, 87, 90, 97, 117, 137, 155, 178, 186, 201, 207, 215, 233, 237, 242, 246, 260], "ζ = 1/2": [49, 64, 65, 77, 78, 85, 91, 97, 116, 139, 150, 177, 186, 200, 208, 215, 233, 238, 240, 246, 260]}, "(0, 0, ζ)": {"ζ = 0": [0, 0, 0, 73, 78, 88, 94, 102, 122, 137, 168, 185, 187, 194, 214, 223, 226, 231, 242, 243, 265], "ζ = 1/8*": [18, 19, 27, 73, 78, 85, 92, 100, 119, 139, 170, 184, 187, 194, 214, 221, 229, 232, 244, 245, 264], "ζ = 1/4*": [35, 36, 53, 73, 76, 80, 86, 95, 112, 140, 172, 178, 188, 194, 214, 219, 230, 233, 248, 249, 263], "ζ = 3/8*": [49, 50, 69, 70, 73, 77, 81, 90, 106, 137, 171, 177, 189, 193, 212, 217, 230, 236, 252, 253, 263], "ζ = 1/2": [59, 60, 62, 66, 72, 77, 88, 89, 101, 134, 170, 177, 190, 194, 211, 216, 230, 237, 253, 255, 263]}}, "density_of_states": {"bin_width_cm-1": 20, "percent_of_modes": [0, 1, 9, 15, 13, 4, 4, 4, 8, 8, 12, 9, 14, 1]}, "mean_frequency_cm-1": 152, "mean_frequency_by_element_cm-1": {"Zn": 143, "Ga": 174, "Te": 117, "Se": 152}, "debye_temperature_of_the_mean_frequency_K": 292, "widest_gap_cm-1": 0, "zero_point_energy_meV_per_atom": 28.3, "vibrational_free_energy_meV_per_atom": {"50 K": 27, "100 K": 22, "200 K": 0, "298 K": -33, "600 K": -177, "1000 K": -429}, "vibrational_entropy_J_per_K_mol_atoms": {"50 K": 5.1, "100 K": 13.9, "200 K": 27.7, "298 K": 36.9, "600 K": 53.8, "1000 K": 66.4}, "isochoric_heat_capacity_J_per_K_mol_atoms": {"50 K": 8.8, "100 K": 16.7, "200 K": 22.2, "298 K": 23.6, "600 K": 24.6, "1000 K": 24.8}, "isochoric_specific_heat_at_298_K_J_per_g_K": 0.291, "mean_on_site_force_constant_N_per_m": {"Zn": 94, "Ga": 150, "Te": 131, "Se": 130}, "rms_displacement_along_one_axis_at_298_K_Å": {"Zn": 0.115, "Ga": 0.104, "Te": 0.1, "Se": 0.102}, "rms_displacement_along_one_axis_at_0_K_Å": {"Zn": 0.049, "Ga": 0.044, "Te": 0.039, "Se": 0.043}, "rms_displacement_by_axis_at_298_K_Å": {"Zn": {"a": 0.114, "b": 0.112, "c": 0.114}, "Ga": {"a": 0.105, "b": 0.106, "c": 0.1}, "Te": {"a": 0.099, "b": 0.1, "c": 0.104}, "Se": {"a": 0.102, "b": 0.102, "c": 0.097}}}, "structure": {"cell": {"a": 5.637, "b": 5.667, "c": 6.764, "alpha": 113.46, "beta": 113.7, "gamma": 91.03}, "sites": [["Zn", "1a", 0, 0, 0], ["Ga", "1a", 0.5183, 0.486, 0.0026], ["Ga", "1a", 0.7764, 0.2599, 0.5149], ["Te", "1a", 0.3804, 0.8599, 0.284], ["Se", "1a", 0.1441, 0.1124, 0.7433], ["Se", "1a", 0.6214, 0.6186, 0.7418], ["Se", "1a", 0.9036, 0.3896, 0.2647]], "relaxed_in": "r²SCAN+rVV10", "starting_structure": "a calculated one from the Open Quantum Materials Database"}, "ground_state": {"method": "r²SCAN+rVV10", "program": "dft", "energy_above_hull_meV_per_atom": 13, "magnetic_order": "none"}, "notes_on_the_results": {"notes": ["For the interpolation, each force constant, apart from the dipoles' part, which is summed by Ewald's method, is shared among its pair's periodic images, with weights that fall as the seventh power of their distance, and the shares are then adjusted to meet Born and Huang's conditions of rotational invariance and zero stress. That leaves the modes at the superlattice's own wavevectors as they were calculated.", "The zone's boundary is listed only where a wave doubles the cell. The softest mode there has 31% of its kinetic energy on Te, 30% on Se, 27% on Ga and 12% on Zn.", "The spectrum has no gap wider than 6 cm⁻¹.", "The dispersion's lines are in the reciprocal axes of the conventional cell, and run from Γ up to the wave that doubles the primitive cell. A point with * is interpolated, which is least sure for the lowest branches, and can make a real mode imaginary, or an imaginary one real. At ζ = 0 the longitudinal modes have their shift for that direction."]}, "run_times": {"this_property": ["r²SCAN+rVV10 single point, 190 runs: from 9 s (7 atoms, 192 k-points) to 31 s (14 atoms, 96 k-points) on 16 vCPUs (AMD EPYC), summing to 60 min.", "r²SCAN DFPT permittivity and Born charges with their ground state (7 atoms, 100 k-points, 294-point k-mesh for the density and further k-points of its own for the field's response): 98 s on 16 vCPUs (AMD EPYC).", "phonopy, phonon spectrum and thermal properties from given force constants (7 atoms): 2 s on 4 vCPUs (AMD EPYC).", "phonopy, phonon spectrum and thermal properties from given force constants (7 atoms): 9 s on 1 vCPU (Intel Xeon).", "phonopy, phonon density of states from given force constants (7 atoms): 4 s on 1 vCPU (Intel Xeon).", "phonopy, phonon dispersion from given force constants (7 atoms): 1 s on 1 vCPU (Intel Xeon).", "Together these used 16 vCPU-hours."]}}